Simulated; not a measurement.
{"formula": "Ag2InAsSe4", "space_group": "P1", "property": "spin–orbit splittings at the band edges", "method": {"name": "r²SCAN with spin–orbit coupling", "program": "dft", "known_error": "In our tests on 11 semiconductors with no atom heavier than tellurium, r²SCAN's split-off energies were typically 5% under the measured ones (in Carrier and Wei, arXiv:cond-mat/0403409), while its gaps are usually too narrow, and its spin splittings have had only one test against measurement (Sakano et al., arXiv:1205.3005)."}, "notes": ["The bands, and so the gap, were made self-consistent with spin–orbit coupling, with no atom moved.", "Coordinates of k are in the reciprocal axes of the conventional cell.", "The remaining notes are on the crystal's structure and ground state.", "r²SCAN+rVV10 puts Cu's and Ag's filled d levels too high, so such a compound's gap is typically 0.6 to 1.1 eV too narrow, and can close."], "caution": "Some of these results are doubtful; see the notes after them.", "structure": {"cell": {"a": 4.176, "b": 6.867, "c": 6.779, "alpha": 81.27, "beta": 71.57, "gamma": 91.04}, "sites": [["Ag", "1a", 0, 0, 0], ["Ag", "1a", 0.2463, 0.7743, 0.5511], ["In", "1a", 0.5165, 0.4987, 0.0401], ["As", "1a", 0.7974, 0.2607, 0.5124], ["Se", "1a", 0.2799, 0.127, 0.2704], ["Se", "1a", 0.6077, 0.8485, 0.8089], ["Se", "1a", 0.8698, 0.5923, 0.2908], ["Se", "1a", 1.0568, 0.3693, 0.7579]], "relaxed_in": "r²SCAN+rVV10", "starting_structure": "a calculated one from the Alexandria database"}, "values": {"r²SCAN_gap_without_the_coupling_eV": 0.32, "r²SCAN_gap_with_the_coupling_eV": 0.3, "valence_top_at": "near k = (0, 0.48, 0.5)", "conduction_bottom_at": "near k = (0.18, 0.26, 0.52)", "valence_spin_splitting_meV": 5, "valence_spin_splitting_coefficient_α_eV_Å": 0.14, "conduction_spin_splitting_meV": 34}, "ground_state": {"method": "r²SCAN+rVV10", "program": "dft", "energy_above_hull_meV_per_atom": 39, "magnetic_order": "none"}, "notes_on_the_results": {"notes": ["r²SCAN's gap with the coupling, 0.30 eV, is well under HSE06's with spin–orbit coupling, 0.72, which can make the spin splittings many times too large.", "Without the coupling, neither edge is a threefold level that lies clear of the other bands, so no split-off energy is given.", "Spins at the valence edge: the band's two branches lie 4.6 meV apart. The edge lies 0.019 Å⁻¹ from the zone-boundary point k = (0, 0.5, 0.5), where time reversal makes them meet, and under 1 meV higher than the band there. Near that point they part by 2αk, with a linear coefficient α of 0.14 eV Å roughly along [1 1 −1], 0.08 roughly along [3 −1 −1], and next to nothing at right angles to both. The spins mix Rashba's pattern with a radial one. Their component along any one axis makes up at most 72% of their squared length, with each direction of k weighted by its splitting squared. Rashba's pattern makes up 61% of the spins' squared length, with the same weights.", "Spins at the conduction edge: the band's two branches lie 34 meV apart, with their spins roughly along [1 −2 0]. The edge is a valley away from the k-points at which time reversal makes them meet, so it has no linear coefficient. Of such points the band comes nearest to the edge at the zone-boundary point k = (0, 0.5, 0.5), 254 meV higher, near which its branches part by 2αk, with α of 0.47 eV Å roughly along [3 2 −1], 0.14 roughly along [3 −1 2], and 0.06 at right angles to both.", "The remaining notes are on the crystal's structure and ground state.", "The crystal's relaxation moved far from the starting structure."]}, "run_times": {"this_property": ["r²SCAN single point (8 atoms, 60 k-points): 14 s on 4 vCPUs (AMD EPYC).", "r²SCAN single point (8 atoms, 240 k-points): 13 s on 16 vCPUs (AMD EPYC).", "r²SCAN single point with band energies (8 atoms, 128 k-points, bands at 342 k-points): 23 s on 16 vCPUs (AMD EPYC).", "r²SCAN single point with band energies, 2 runs (8 atoms, 128 k-points): 23 s (bands at 15 k-points) and 29 s (bands at 30 k-points) on 4 vCPUs (AMD EPYC).", "r²SCAN+SOC single point with band energies (8 atoms, 84 k-points, with a search for the band edges over many further k-points): 52 s on 16 vCPUs (AMD EPYC).", "Together these used 28 vCPU-minutes."]}}